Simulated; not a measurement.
{"formula": "AgCd2GaS4", "space_group": "Pmn2_1", "property": "relaxed structure and ground state", "method": {"name": "AM05", "program": "VASP 6.6.1", "in_general": "The crystal is relaxed with density functional theory in VASP, a plane-wave PAW code, using AM05, a GGA functional, with spin. DFT starts from a learned potential's guess (PET-MAD or PET-OMat) where that lies near the starting structure, and from the starting structure too where the guess goes far. A few collinear magnetic orders are tried wherever a moment survives, and the relaxation keeps the starting symmetry unless such an order lowers it. All this is at 0 K, for perfectly ordered crystals, without zero-point energy, spin–orbit coupling, a Hubbard U or long-range dispersion forces. VASP gives the energies, forces and stresses, and our own optimiser moves the atoms and the cell, with the stress corrected for the finite cutoff."}, "structure": {"cell": {"a": 8.097, "b": 6.907, "c": 6.588}, "sites": [["Ag", "2a", 0, 0.1571, 0], ["Cd", "4b", 0.2472, 0.3258, 0.4969], ["Ga", "2a", 0, 0.8238, 0.5008], ["S", "2a", 0, 0.136, 0.618], ["S", "2a", 0, 0.8233, 0.1535], ["S", "4b", 0.2359, 0.6756, 0.613]], "relaxed_in": "AM05", "starting_structure": "a measured one from the Crystallography Open Database", "before_relaxation": {"space_group": "Pmn2_1", "cell": {"a": 8.139, "b": 6.939, "c": 6.601}, "sites": [["Ag", "2a", 0, 0.161, 0], ["Cd", "4b", 0.2477, 0.3264, 0.4972], ["Ga", "2a", 0, 0.8257, 0.5002], ["S", "2a", 0, 0.1394, 0.6132], ["S", "2a", 0, 0.8222, 0.1461], ["S", "4b", 0.2357, 0.6725, 0.6132]]}}, "values": {"volume_Å3_per_atom": 23.03, "density_g_per_cm3": 4.78, "band_gap_eV": 1.11, "least_direct_gap_eV": 1.11, "magnetic_order": "none"}, "measured": ["Measured at an unlisted temperature: a = 8.139 Å, b = 6.939 Å and c = 6.601 Å (Pervukhina et al., Acta Crystallographica E, 2005; COD 2205826). The relaxed volume is 1.2% smaller. In the measured cell, the relaxed fractional coordinates put every atom within 0.04 Å of its measured place."], "notes_on_the_results": {"notes": ["Relaxed AgCd₂GaS₄: space group Pmn2_1, 16 atoms in the primitive cell, 23.03 Å³ per atom, 4.78 g/cm³", "Neighbours: Ag has 4 S (2 at 2.52 and 2 at 2.54 Å) [AgS₄ tetrahedron, angles 107 to 115°]. Cd has 4 S at 2.51 to 2.54 Å [CdS₄ tetrahedron]. Ga has 4 S at 2.29 Å [GaS₄ tetrahedron]. S1 has 1 Ga at 2.29 Å, 1 Ag at 2.52 Å and 2 Cd at 2.52 Å. S2 has 1 Ga at 2.29 Å, 2 Cd at 2.51 Å and 1 Ag at 2.52 Å. S3 has 1 Ga at 2.29 Å, 2 Cd at 2.53 and 2.54 Å and 1 Ag at 2.54 Å. The shortest Ag–Cd distance is 3.91 Å and Cd–Ga 3.98 Å.", "Elemental S couldn't be calculated in AM05, so there is no formation energy.", "Magnetism: no moments survive from a start with parallel spins.", "Band gap (AM05): 1.11 eV, direct, at Γ."]}, "run_times": {"this_calculation": ["VASP, AM05 single point, 2 runs (16 atoms): 85 s (72 k-points) and 88 s (3×3×3 k-mesh, spin-polarised, light settings) on 32 vCPUs (AMD EPYC).", "The learned potential PET-OMat, finite-difference Hessian to precondition DFT's relaxation (16 atoms): 9 s on 4 vCPUs (AMD EPYC).", "VASP, AM05 relaxation (16 atoms, 3×3×3 k-mesh, 3 steps): 2.1 min on 32 vCPUs (AMD EPYC).", "VASP, AM05 single point with band energies (16 atoms, 36 k-points, bands at 70 k-points): 2.7 min on 32 vCPUs (AMD EPYC).", "Together these used 4.1 vCPU-hours."]}}